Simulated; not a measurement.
{"material": "amorphous SiO₂/largely crystalline HfO₂ with an oxide layer of 50% In and 50% Na", "family": "dipole layers between amorphous silica and largely crystalline hafnia", "design": {"dopant": "Na", "codopant": "In", "share": 50}, "added_cations_1e14_per_cm2": {"In": 3.63, "Na": 3.63}, "method": "Learned potentials made this structure. NEP89 quenched the two films, and PET-MAD relaxed them, and then, with every mass set to 25 u, melted the middle of the stack at 5000 K, held it at 3200 K for 4.5 ps, cooled it to 1400 K in 9 ps and then to 100 K, and relaxed it. r²SCAN at 500 eV (PAW, Γ point, dipole correction) then relaxed it for up to 12 steps, towards 0.12 eV/Å. Atoms tagged 0 stayed where the potentials put them, and those tagged 2 moved as one body. The undoped stacks' and crystalline oxides' values were calculated beforehand in the DFT code, with the same PAW files. A threshold shift is the vacuum step of a blank, which is the same stack with a layer of HfO₂, less this stack's.", "check_against_measurements": "This method missed its check: for six elements, differences between mean shifts were 0.32 V off, where 0.25 was allowed and predicting no change gives 0.44. That supports a large change's direction, and not its size. The other quantities are unchecked. No measured shift was compared for In. No measured shift was compared for Na.", "limits": "There is no silicon channel, gate metal or fixed charge, and the layer was put at the interface by hand. The potentials have no explicit long-range electrostatics. PET-MAD's energies favour large dipoles more than r²SCAN's do, so it probably exaggerates differences between layers. The slab's free faces can set its gap. The melt's height is fixed by an assumed volume for each oxide, which the added thickness mostly repeats.", "note": "This is one small glass. Its step scatters from glass to glass by 0.6 to 1.2 V, depending on the layer, so only the mean of many is a prediction. A state's shares are as the DFT code divides it among the atoms, and another division would give other shares.", "zero_of_the_shifts": "The blank only adds HfO₂ to HfO₂, which should shift nothing, yet its vacuum step lies 0.26 ± 0.05 V from that of the stack with no layer, for an unknown cause. So the zero of these shifts is unsure by about that much, and those from the blank were mostly more negative than the measured ones.", "threshold_shift_of_all_cells_V": {"mean": -0.918, "standard_error": 0.085, "cells": 128, "mean_from_the_stack_with_no_layer": -0.653}, "r2SCAN": {"vacuum_step_hafnia_less_silica_eV": -3.05, "slab_gap_eV": 1.374, "highest_filled_state_shares": {"O": 0.93, "Si": 0.05, "Hf": 0.0, "In": 0.0, "Na": 0.02}, "lowest_empty_state_shares": {"O": 0.52, "Si": 0.03, "Hf": 0.12, "In": 0.3, "Na": 0.02}, "threshold_shift_V": 0.665, "largest_force_left_eV_per_angstrom": 0.062, "dopants": {"In": {"effective_coordination_number": 4.42, "oxygen_bond_angstrom": 2.1, "share_of_its_oxygens_on_Si": 0.76, "share_of_its_oxygens_on_Hf": 0.35}, "Na": {"effective_coordination_number": 3.52, "oxygen_bond_angstrom": 2.327, "share_of_its_oxygens_on_Si": 0.87, "share_of_its_oxygens_on_Hf": 0.27}}, "Si_O_Si_bridges": 39, "oxygens_on_one_Si": 18, "O_O_bonds": 0}, "structure_from_the_learned_potentials": {"cell_angstrom": [10.5, 10.5, 29.0], "elements": "O Si Si Si O O O Si O O O Si Si O Si O Si Si Si O Si O O Si O O O Si Si O O O O O Si O O Si O O Si O O O O Si O O Si O O O O Si O Si O O O Si Si O O Si O O O O O O O O Hf O O Hf O O O O Hf O O Hf Hf O Hf O O O Hf O Hf O O O O O Hf O Hf O O O Hf O O Hf O O Hf Hf O O Hf O O O O Hf Hf O O O O Hf O Hf O O Hf O O O Hf O O O Hf O Hf O O Hf O O O In O O O Na O O In In Na In Na Na", "tags": "1110001111100100011011100101100111000101100000110010101100000111001000012121221112122112221111122121211122121111212222112211112222121122222211211111111111111111", "positions_angstrom": [[8.05, 3.023, 9.722], [5.788, 5.093, 13.317], [6.74, 6.95, 9.313], [1.159, 3.825, 6.177], [6.919, 7.622, 6.193], [6.469, 1.469, 6.414], [10.088, 4.412, 10.182], [8.456, 4.394, 10.495], [5.194, 8.673, 12.858], [6.091, 7.62, 10.619], [0.907, 4.71, 16.159], [8.874, 3.632, 6.502], [10.361, 4.846, 8.678], [7.287, 1.323, 11.372], [3.841, 4.795, 5.981], [1.033, 4.197, 7.764], [7.846, 0.888, 7.091], [4.609, 10.19, 13.003], [3.25, 9.644, 10.391], [4.77, 3.497, 5.582], [6.827, 1.975, 12.838], [8.226, 4.482, 15.631], [2.359, 2.61, 15.182], [8.081, 8.376, 7.076], [1.217, 0.791, 8.414], [8.096, 1.897, 13.8], [1.856, 8.238, 7.594], [0.83, 3.3, 15.318], [8.201, 1.454, 10.024], [8.982, 2.022, 6.796], [10.392, 9.069, 9.046], [5.968, 3.44, 12.858], [4.846, 6.032, 12.307], [7.126, 5.912, 13.604], [2.26, 1.358, 7.311], [3.602, 4.779, 7.58], [3.718, 9.927, 8.804], [8.143, 3.379, 16.727], [2.317, 4.683, 5.388], [8.474, 4.138, 12.06], [9.908, 8.609, 14.886], [7.567, 8.204, 8.636], [1.594, 2.268, 6.162], [10.159, 4.002, 5.551], [4.715, 6.122, 5.659], [6.066, 3.047, 6.465], [3.561, 8.113, 10.903], [4.04, 0.093, 11.486], [0.318, 7.854, 8.07], [0.245, 6.421, 8.844], [9.772, 0.891, 10.306], [8.157, 9.908, 6.535], [9.883, 7.078, 14.292], [4.162, 3.597, 8.522], [5.665, 0.892, 13.301], [4.907, 7.539, 11.694], [7.372, 3.883, 5.941], [3.384, 2.216, 8.123], [7.768, 0.681, 8.677], [3.17, 9.232, 7.428], [5.41, 7.195, 6.669], [4.038, 3.909, 10.043], [7.636, 5.685, 9.886], [0.471, 10.48, 9.587], [5.585, 6.609, 8.184], [2.811, 0.039, 6.534], [1.686, 10.084, 10.609], [9.612, 7.793, 6.949], [8.996, 4.578, 7.825], [4.389, 8.449, 6.737], [5.712, 3.369, 8.037], [0.179, 3.701, 13.905], [4.152, 10.456, 23.183], [1.758, 8.816, 19.687], [5.625, 10.457, 21.798], [3.148, 0.005, 19.401], [2.86, 8.714, 23.555], [8.145, 6.955, 21.604], [8.504, 9.027, 15.671], [7.019, 8.645, 20.0], [0.43, 1.685, 18.175], [8.148, 3.456, 21.605], [9.731, 6.861, 17.841], [4.153, 3.457, 23.186], [6.737, 5.209, 22.09], [4.554, 10.204, 17.731], [0.514, 5.214, 18.158], [5.62, 6.958, 21.796], [0.054, 1.706, 23.606], [0.053, 8.708, 23.608], [5.728, 8.634, 18.446], [9.535, 5.134, 19.686], [8.311, 3.446, 19.584], [7.002, 1.728, 19.805], [1.759, 5.254, 19.902], [2.899, 10.458, 21.597], [5.3, 8.705, 23.611], [9.51, 8.628, 19.649], [9.404, 3.456, 23.186], [4.281, 8.759, 19.833], [1.486, 5.211, 22.084], [1.792, 1.587, 19.927], [1.582, 3.382, 18.186], [4.288, 5.257, 19.902], [1.49, 1.709, 22.083], [0.369, 6.96, 21.793], [7.732, 1.808, 16.584], [6.74, 1.707, 22.091], [4.314, 1.793, 19.239], [7.043, 10.235, 18.043], [5.615, 5.355, 18.427], [8.429, 6.898, 19.473], [5.624, 3.458, 21.799], [6.994, 5.18, 19.969], [1.489, 8.709, 22.081], [0.374, 10.458, 21.792], [0.051, 5.208, 23.608], [5.298, 5.208, 23.612], [1.757, 6.872, 17.931], [3.113, 3.493, 19.466], [9.402, 6.957, 23.186], [8.151, 10.451, 21.605], [6.914, 3.69, 17.869], [10.15, 9.952, 13.98], [4.878, 1.795, 16.202], [8.478, 10.409, 19.489], [2.897, 3.459, 21.602], [9.407, 10.455, 23.185], [8.111, 5.209, 23.559], [8.114, 1.709, 23.56], [0.392, 8.551, 18.019], [2.857, 5.213, 23.555], [9.54, 1.746, 19.689], [0.061, 2.008, 16.051], [6.738, 8.707, 22.089], [2.893, 6.966, 21.599], [0.372, 3.459, 21.793], [2.861, 1.71, 23.554], [4.15, 6.959, 23.184], [5.301, 1.707, 23.611], [3.067, 7.0, 19.483], [6.978, 6.938, 17.993], [8.111, 8.706, 23.562], [5.908, 1.406, 17.909], [0.632, 8.6, 16.026], [4.178, 4.11, 17.705], [3.491, 10.182, 14.166], [8.873, 0.591, 15.225], [2.004, 0.32, 17.642], [9.433, 3.476, 17.787], [9.896, 10.418, 17.952], [4.199, 2.418, 11.443], [4.899, 5.08, 14.7], [4.493, 7.018, 17.965], [9.08, 5.135, 13.779], [3.16, 0.579, 15.921], [10.048, 2.083, 12.45], [4.074, 3.618, 15.706], [1.579, 6.689, 15.264], [7.57, 6.944, 15.64]]}, "structure_after_r2SCAN": {"cell_angstrom": [10.5, 10.5, 29.0], "elements": "O Si Si Si O O O Si O O O Si Si O Si O Si Si Si O Si O O Si O O O Si Si O O O O O Si O O Si O O Si O O O O Si O O Si O O O O Si O Si O O O Si Si O O Si O O O O O O O O Hf O O Hf O O O O Hf O O Hf Hf O Hf O O O Hf O Hf O O O O O Hf O Hf O O O Hf O O Hf O O Hf Hf O O Hf O O O O Hf Hf O O O O Hf O Hf O O Hf O O O Hf O O O Hf O Hf O O Hf O O O In O O O Na O O In In Na In Na Na", "tags": "1110001111100100011011100101100111000101100000110010101100000111001000012121221112122112221111122121211122121111212222112211112222121122222211211111111111111111", "positions_angstrom": [[8.039, 3.01, 9.678], [5.665, 5.062, 13.255], [6.735, 6.952, 9.302], [1.159, 3.825, 6.177], [6.919, 7.622, 6.193], [6.469, 1.469, 6.414], [10.062, 4.413, 10.183], [8.423, 4.384, 10.447], [5.164, 8.651, 12.831], [6.076, 7.606, 10.615], [0.755, 4.615, 16.094], [8.874, 3.632, 6.502], [10.361, 4.846, 8.678], [7.274, 1.317, 11.354], [3.841, 4.795, 5.981], [1.033, 4.197, 7.764], [7.846, 0.888, 7.091], [4.571, 10.165, 12.953], [3.229, 9.64, 10.367], [4.77, 3.497, 5.582], [6.751, 1.969, 12.788], [8.083, 4.397, 15.555], [2.214, 2.527, 15.107], [8.081, 8.376, 7.076], [1.217, 0.791, 8.414], [8.003, 1.909, 13.781], [1.856, 8.238, 7.594], [0.688, 3.216, 15.235], [8.193, 1.454, 10.008], [8.982, 2.022, 6.796], [10.392, 9.069, 9.046], [5.858, 3.41, 12.816], [4.747, 6.02, 12.257], [7.004, 5.867, 13.564], [2.26, 1.358, 7.311], [3.602, 4.779, 7.58], [3.718, 9.927, 8.804], [7.97, 3.276, 16.628], [2.317, 4.683, 5.388], [8.37, 4.082, 12.007], [9.783, 8.533, 14.795], [7.567, 8.204, 8.636], [1.594, 2.268, 6.162], [10.159, 4.002, 5.551], [4.715, 6.122, 5.659], [6.066, 3.047, 6.465], [3.524, 8.11, 10.88], [4.028, 0.092, 11.446], [0.318, 7.854, 8.07], [0.245, 6.421, 8.844], [9.764, 0.895, 10.3], [8.157, 9.908, 6.535], [9.757, 7.003, 14.216], [4.162, 3.597, 8.522], [5.619, 0.866, 13.277], [4.866, 7.527, 11.655], [7.372, 3.883, 5.941], [3.384, 2.216, 8.123], [7.768, 0.681, 8.677], [3.17, 9.232, 7.428], [5.41, 7.195, 6.669], [4.057, 3.911, 10.043], [7.627, 5.69, 9.868], [0.464, 10.482, 9.578], [5.585, 6.609, 8.184], [2.811, 0.039, 6.534], [1.672, 10.085, 10.607], [9.612, 7.793, 6.949], [8.996, 4.578, 7.825], [4.389, 8.449, 6.737], [5.712, 3.369, 8.037], [0.068, 3.65, 13.826], [3.965, 10.346, 23.078], [1.563, 8.711, 19.589], [5.438, 10.347, 21.694], [2.961, -0.096, 19.3], [2.673, 8.604, 23.451], [7.958, 6.846, 21.499], [8.388, 8.944, 15.597], [6.824, 8.529, 19.902], [0.248, 1.587, 18.08], [7.961, 3.346, 21.5], [9.538, 6.755, 17.74], [3.966, 3.347, 23.081], [6.55, 5.1, 21.985], [4.364, 10.101, 17.646], [0.327, 5.114, 18.061], [5.433, 6.848, 21.691], [-0.134, 1.596, 23.502], [-0.134, 8.598, 23.504], [5.528, 8.531, 18.354], [9.341, 5.03, 19.594], [8.125, 3.345, 19.477], [6.815, 1.629, 19.711], [1.572, 5.153, 19.808], [2.712, 10.348, 21.493], [5.113, 8.596, 23.507], [9.312, 8.522, 19.544], [9.217, 3.346, 23.082], [4.092, 8.651, 19.746], [1.299, 5.101, 21.98], [1.602, 1.469, 19.836], [1.397, 3.281, 18.116], [4.101, 5.15, 19.802], [1.303, 1.599, 21.978], [0.182, 6.85, 21.689], [7.566, 1.7, 16.516], [6.553, 1.597, 21.987], [4.129, 1.685, 19.155], [6.856, 10.125, 17.955], [5.421, 5.252, 18.322], [8.235, 6.794, 19.36], [5.437, 3.348, 21.694], [6.796, 5.075, 19.868], [1.302, 8.599, 21.977], [0.186, 10.349, 21.688], [-0.136, 5.098, 23.504], [5.111, 5.098, 23.507], [1.566, 6.768, 17.839], [2.942, 3.388, 19.359], [9.215, 6.848, 23.081], [7.964, 10.341, 21.501], [6.737, 3.599, 17.762], [10.028, 9.882, 13.906], [4.702, 1.681, 16.118], [8.296, 10.313, 19.382], [2.71, 3.349, 21.497], [9.22, 10.345, 23.08], [7.924, 5.1, 23.455], [7.926, 1.599, 23.456], [0.2, 8.445, 17.913], [2.67, 5.103, 23.45], [9.352, 1.652, 19.595], [-0.091, 1.929, 15.962], [6.551, 8.598, 21.984], [2.706, 6.857, 21.495], [0.185, 3.35, 21.689], [2.674, 1.6, 23.45], [3.962, 6.849, 23.079], [5.114, 1.597, 23.507], [2.874, 6.896, 19.378], [6.786, 6.837, 17.888], [7.924, 8.597, 23.457], [5.73, 1.3, 17.81], [0.507, 8.509, 15.942], [4.005, 3.986, 17.598], [3.411, 10.139, 14.075], [8.72, 0.506, 15.124], [1.827, 0.239, 17.549], [9.256, 3.375, 17.694], [9.719, 10.32, 17.868], [3.995, 2.423, 11.46], [4.744, 5.033, 14.627], [4.293, 6.912, 17.876], [8.948, 5.074, 13.708], [2.963, 0.488, 15.818], [9.941, 2.069, 12.376], [3.966, 3.507, 15.574], [1.438, 6.579, 15.111], [7.439, 6.88, 15.566]]}, "run_times": ["melt and quench of 2 cells with the learned potential PET-MAD, 64 runs (160 atoms): 1,886 to 6,805 s each on 4 vCPUs (AMD EPYC, Intel Xeon).", "r²SCAN relaxation, 128 runs (160 atoms): 115 to 591 s each on 16 vCPUs (AMD EPYC, Intel Xeon).", "HSE06 single point, 4 runs (160 atoms): 429 to 851 s each on 16 vCPUs (AMD EPYC, Intel Xeon)."]}